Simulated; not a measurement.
{"step": "Ir(CH3NC(CH3)NCH2)(CO)2* → Ir(CO)2* + CH3NC(CH3)NCH2*", "face": "Ir(111)", "about": "Part of a network of reactions for the thermal atomic layer deposition of Ir on itself. The slab was cut from the crystal at rev-vdW-DF2's lattice (a = 3.859 Å), and is 11.1 Å thick, with its lowest 67% of atoms held. In rev-vdW-DF2's tests of this slab with Cl, CO and an adatom, a finer k-mesh than the energies' moved an energy of adsorption by up to 0.02 eV (1.0%), a wider cell (where the site was the same) by 0.05 eV (2.3%), and more held layers by 0.06 eV (2.9%), where the percentages are of those energies' mean size.", "method": "Plane-wave PAW DFT in our DFT code. rev-vdW-DF2 made the structures and vibrations, from starts that learned potentials proposed, and r²SCAN+rVV10, optB88-vdW and RPBE are single points on those structures. optB88-vdW is close kin to rev-vdW-DF2, so their agreement shows little, and RPBE has no dispersion, so it binds large fragments too weakly. A star marks what is adsorbed. Each fragment is alone in its cell on a clean face, where a film that grows is crowded and rough. Energies are electronic, with no zero-point energy unless they say so. The slab is Ir150, with its lowest 100 atoms held, in a cell of 1.61 nm² by 30 Å, with a dipole correction. Its k-mesh is 2×2 shifted for structures and 3×3 shifted for energies, which are extrapolated from a Gaussian smearing of 0.2 eV. Each energy had a search for lower electronic states. rev-vdW-DF2's also tested for a magnet, and the other methods have spin only where it found one. Wavenumbers are with the slab held still, so by the reduced mass the stretch of a bond to one of its atoms is too low, by up to about half where that atom is much the lighter. Reactants and products are each at their lowest found, and apart, from runs that aren't among those timed here. Atoms count as bonded within 1.22 times the sum of their covalent radii plus 0.1 Å, and hollows of different stacking aren't told apart.", "search": "The learned potential PET-MAD began 32 scans, and refined the lowest, which it also tried at 24 other places. Another learned potential climbed from 32 copies of the lowest tops. DFT tried 3 of the lowest paths, and a lower one may exist. Moves between sites and conformers are taken to be faster than the step. One calculator jumped between all these structures, which is the likely cause of any warning on its trajectory's energy.", "known_errors": ["Against 15 barriers of small molecules on Ru, Rh, Ir and NiAl, derived from measurements (three are those of functionals that match molecular beams, one of them RPBE), the mean absolute error was 0.41 eV (46% of the mean size) in rev-vdW-DF2, 0.50 (55%) in r²SCAN+rVV10, 0.35 (39%) in optB88-vdW and 0.16 (18%) in RPBE. On average rev-vdW-DF2 put the 7 from the gas 0.56 eV (77%) too low, the 5 splittings on the surface 0.29 eV (31%) too low and the 3 recombinations 0.28 eV (22%) too high. In rev-vdW-DF2, 29 differences between them of over 0.2 eV (0.87 on average) were 58% off, and 86% had the right sign. So rev-vdW-DF2 missed our pass mark (0.2 eV and 25%, with differences under 50% off and 85% right in sign). RPBE met it. Trends between faces are barely tested. No measured case had a halogen, a precursor or a large ligand, or was on Mo or a silicide.", "In all 26 whole reactions that were checked against tabulated enthalpies (of metal halides, carbonyls and RuO₄), all four methods put the way from the gaseous precursor to the film too far uphill, by a mean 1.6 to 1.9 eV a molecule (47% to 57% of the mean size). Their spread doesn't show this error, and how it's shared among the steps is unknown.", "A random 162 steps were searched again on PET-MAD alone, about three times as hard and from another seed. In rev-vdW-DF2 its top was over 0.1 eV lower (about 14% of a typical barrier) in 24, and that much higher in 11. Only 10 of the lower ones were converged saddles that lead to the products, and those were at most 0.5 eV lower.", "As a test of the program alone, VASP made r²SCAN+rVV10 single points on the same structures for 1099 steps of smaller fragments without spin. Its barriers differed from our DFT code's by a mean 0.004 eV (0.6% of their mean size), and by at most 0.03."], "outcome": "The top is a saddle that was converged on DFT's forces, with a negative curvature along its mode. DFT relaxations from its two sides gave the structures before and after it. Those could stop at 0.05 eV/Å, so either may be a shelf and no true minimum.", "top_above_the_reactants_eV": {"rev-vdW-DF2": 0.28, "r²SCAN+rVV10": 0.29, "optB88-vdW": 0.27, "RPBE": 0.25, "range": "0.04 eV, 15% of their mean size (0.02 eV without RPBE)"}, "reaction_energy_eV": {"rev-vdW-DF2": -0.12, "r²SCAN+rVV10": -0.11, "optB88-vdW": -0.2, "RPBE": -0.58, "range": "0.47 eV, 186% of their mean size (0.09 eV without RPBE)", "signs": "agree"}, "rates": {"about": "By transition-state theory, at kT/h over the highest in free energy of the top and the two sides, with no tunnelling, diffusion or count of equivalent paths. Where two fragments meet, a constant is per site, and is to be multiplied by both coverages. The adsorbate's atoms vibrate harmonically on a rigid slab, with imaginary modes and those under 50 cm⁻¹ raised to that, which understates the entropy of what is loosely bound.", "°C": [200, 300, 400], "forward": {"rev-vdW-DF2_zero_point_change_to_the_top_eV": 0.01, "rev-vdW-DF2_prefactor_over_the_top_at_300_°C_per_s": "2.4e+12", "log10_rate_constant_per_s": {"rev-vdW-DF2": [9.3, 9.9, 10.2], "r²SCAN+rVV10": [9.2, 9.7, 10.1], "optB88-vdW": [9.4, 10.0, 10.3], "RPBE": [9.6, 10.1, 10.5], "range": [0.4, 0.4, 0.4], "range_without_RPBE": [0.2, 0.3, 0.2]}}, "backward": {"rev-vdW-DF2_zero_point_change_to_the_top_eV": -0.01, "rev-vdW-DF2_prefactor_over_the_top_at_300_°C_per_s": "6.7e+10", "log10_rate_constant_per_s": {"rev-vdW-DF2": [6.7, 7.4, 7.9], "r²SCAN+rVV10": [6.6, 7.3, 7.8], "optB88-vdW": [5.9, 6.8, 7.4], "RPBE": [2.1, 3.6, 4.7], "range": [4.6, 3.8, 3.2], "range_without_RPBE": [0.8, 0.6, 0.5]}}}, "in_rev-vdW-DF2": {"apart": {"Ir(CH3NC(CH3)NCH2)(CO)2*": "Ir to 3 Ir; C to 1 Ir (×2); N to 2 Ir; N to 1 Ir", "Ir(CO)2*": "Ir to 3 Ir", "CH3NC(CH3)NCH2*": "C to 1 Ir; N to 2 Ir; N to 1 Ir"}, "along_the_path": {"before": {"eV_against_the_top_on_the_structures_mesh": -0.28, "parting_Ir1–C6_Å": 2.21, "bonded": "Ir to 3 Ir; C to 1 Ir (×2); N to 2 Ir; N to 1 Ir"}, "top": {"eV_against_the_top_on_the_structures_mesh": 0.0, "parting_Ir1–C6_Å": 2.21, "bonded": "Ir to 3 Ir; C to 1 Ir; N to 2 Ir; N to 1 Ir"}, "after": {"eV_against_the_top_on_the_structures_mesh": -0.34, "parting_Ir1–C6_Å": 3.17, "bonded": "Ir to 3 Ir; C to 1 Ir; N to 2 Ir; N to 1 Ir"}}, "at_the_top": {"bonds_to_the_slab_Å": {"Ir1–Ir(s)": [2.65, 2.67, 2.92], "C2–Ir(s)": [2.1], "N5–Ir(s)": [2.12, 2.13], "N11–Ir(s)": [2.1]}, "own_bonds_Å": {"C2–N5": 1.47, "Ir1–C6": 2.21, "N5–C6": 1.43, "C6–C7": 1.5, "Ir1–N11": 2.29, "C6–N11": 1.4, "N11–C12": 1.47, "Ir1–C16": 1.88, "C16–O17": 1.16, "Ir1–C18": 1.89, "C18–O19": 1.16}, "bader_charge_e": -0.26, "bader_charges_e": {"Ir1": 0.5, "C2": 0.18, "N5": -0.94, "C6": 0.64, "C7": 0.04, "N11": -0.96, "C12": 0.31, "C16": 0.94, "O17": -1.1, "C18": 0.95, "O19": -1.09}, "work_function_eV": {"clean": 5.75, "with_it": 4.83}, "d_band_centre_of_the_bonded_atoms_when_clean_eV": -2.13, "largest_move_of_a_slab_atom_Å": 0.1, "wavenumbers_cm-1": "46i 48 55 71 89 93 123 136 155 175 188 230 244 256 309 318 371 398 401 418 467 474 494 499 509 532 545 622 746 783 898 991 1007 1066 1084 1103 1115 1121 1191 1279 1357 1390 1403 1414 1419 1431 1447 1965 2010 2927 2927 2930 2992 2997 3020 3030 3068", "structure_Å": "Ir1 0.00 0.00 2.24; C2 -2.48 2.67 2.02; H3 -3.40 2.95 2.55; H4 -1.58 2.94 2.59; N5 -2.49 1.24 1.67; C6 -2.15 0.26 2.66; C7 -2.70 0.51 4.04; H8 -2.50 1.55 4.33; H9 -3.79 0.35 4.04; H10 -2.24 -0.14 4.80; N11 -2.04 -1.03 2.13; C12 -2.26 -2.18 3.03; H13 -3.34 -2.40 3.08; H14 -1.87 -1.99 4.04; H15 -1.75 -3.05 2.61; C16 0.91 1.49 2.94; O17 1.47 2.35 3.48; C18 0.70 -1.15 3.56; O19 1.14 -1.88 4.35; Ir(s) 0.32 -1.39 -0.01; Ir(s) -1.08 1.08 0.08; Ir(s) 1.65 1.01 0.05; Ir(s) -2.45 3.45 0.06; Ir(s) -3.83 1.02 0.05; Ir(s) -2.43 -1.37 0.09"}}, "notes": ["Whatever has over nine atoms other than H is in a wider cell than the rest. Each energy is taken against its own cell's clean slab."], "run_times": ["a search for a fragment's poses with the learned potential PET-MAD (169 atoms): 1,546 s on 16 vCPUs (AMD EPYC).", "a search for a step's saddles with the learned potential PET-MAD (169 atoms): 2,269 s on 16 vCPUs (AMD EPYC).", "rev-vdW-DF2 search for a saddle and its ends in our DFT code, with the learned potential PET-MAD choosing the steps, 2 runs (169 atoms): 6,246 to 29,008 s each on 16 vCPUs (Intel Xeon).", "rev-vdW-DF2 relaxation of a slab in our DFT code (150 atoms): 177 s on 16 vCPUs (AMD EPYC).", "a run of our DFT code that needed more memory, 2 runs (150 to 169 atoms): 260 to 322 s each on 16 vCPUs (AMD EPYC, Intel Xeon).", "rev-vdW-DF2 single point on a slab in our DFT code, with a search for lower electronic states, 2 runs (150 to 169 atoms): 840 to 962 s each on 32 vCPUs (AMD EPYC, Intel Xeon).", "r²SCAN+rVV10 single point on a slab in our DFT code, with a search for lower electronic states, 2 runs (150 to 169 atoms): 475 to 635 s each on 16 vCPUs (AMD EPYC).", "optB88-vdW single point on a slab in our DFT code, with a search for lower electronic states, 2 runs (150 to 169 atoms): 189 to 725 s each on 16 vCPUs (AMD EPYC, Intel Xeon).", "RPBE single point on a slab in our DFT code, with a search for lower electronic states, 2 runs (150 to 169 atoms): 123 to 747 s each on 16 vCPUs (AMD EPYC, Intel Xeon).", "rev-vdW-DF2 single point on a slab in our DFT code, with a search for lower electronic states (150 atoms): 111 s on 16 vCPUs (AMD EPYC).", "searches for saddles and their ends with a learned potential, and not DFT (169 atoms): 40 s on one shared H100.", "rev-vdW-DF2 force constants of an adsorbate by finite differences in our DFT code, 4 runs (169 atoms): 1,754 to 6,095 s each on 16 vCPUs (AMD EPYC, Intel Xeon)."]}